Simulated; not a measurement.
{"step": "NH3* → NH2* + H*", "covered_by": "Cl*, 10 in the cell, or 8.9 a nm²", "face": "Mo(110)", "about": "Part of a network of reactions for the thermal atomic layer deposition of Mo on itself. The slab was cut from the crystal at rev-vdW-DF2's lattice (a = 3.149 Å), and is 6.7 Å thick, with its lowest 50% of atoms held. In rev-vdW-DF2's tests of this slab with Cl, CO and an adatom, a finer k-mesh than the energies' moved an energy of adsorption by up to 0.03 eV (1.5%), a wider cell (where the site was the same) by 0.02 eV (0.8%), and more held layers by 0.02 eV (0.9%), where the percentages are of those energies' mean size. ", "method": "Plane-wave PAW DFT in our DFT code. rev-vdW-DF2 made the structures and vibrations, from starts that learned potentials proposed, and r²SCAN+rVV10, optB88-vdW and RPBE are single points on those structures. optB88-vdW is close kin to rev-vdW-DF2, so their agreement shows little. RPBE has no dispersion, so it binds large fragments too weakly, to the slab and to each other. A star marks what is adsorbed. Energies are electronic, with no zero-point energy unless they say so. PET-MAD ran with D3 dispersion. The slab is Mo64, with its lowest 32 atoms held, in a cell of 1.12 nm² by 22.5 Å, with a dipole correction. Its k-mesh is 2×2 shifted for structures and 3×3 for energies, which are extrapolated from a Gaussian smearing of 0.2 eV. Each energy had a search for lower electronic states. rev-vdW-DF2's also tested for a magnet, and the other methods have spin only where it found one. In a bond or a structure the slab's atoms are marked (s) and the layer's (l), and z is from the slab's highest atom under the layer alone. Atoms count as bonded within 1.22 times the sum of their covalent radii plus 0.1 Å, and hollows of different stacking aren't told apart. Wavenumbers are with the slab held still, so by the reduced mass the stretch of a bond to one of its atoms is too low, by up to about half where that atom is much the lighter. The layer is held still too, so the stretch of a heavy atom's bond to one of its light atoms can be several times too low. The layer's copies are spectators, and whatever the equation names is added to them. Every structure has that same count, which stay whole on the slab but are arranged anew, and its energy is taken against the layer alone, as its own search arranged it, which needn't be the lowest way. What is added can squeeze the spectators into the rest of a small cell, which can cost more than on a wide face at this coverage. Only a metal atom that is added, bare or in a complex, may bond to spectators, and not if one of its ligands is their like. Any other bond to one counts as another species, and so as another step. Whether such a layer would form, or last at a process's temperature, isn't tested here. Each reactant and product is at its lowest found, in a cell of its own with the whole layer.", "the_layer_alone_in_rev-vdW-DF2": {"copies_by_their_bonds": {"Cl to 3 Mo": 10}}, "search": "The learned potential PET-MAD began 18 scans and 40 guesses with the bonds half made, tried tops in 112 further arrangements of the spectators, and refined the lowest. DFT tried 3 of its lowest paths, and a lower one may exist. Moves between sites, of the spectators too, are taken to be faster than the step.", "known_errors": ["Against 15 barriers of small molecules on Ru, Rh, Ir and NiAl, derived from measurements (three are those of functionals that match molecular beams, one of them RPBE), the mean absolute error was 0.41 eV (46% of the mean size) in rev-vdW-DF2, 0.50 (55%) in r²SCAN+rVV10, 0.35 (39%) in optB88-vdW and 0.16 (18%) in RPBE. On average rev-vdW-DF2 put the 7 from the gas 0.56 eV (77%) too low, the 5 splittings on the surface 0.29 eV (31%) too low and the 3 recombinations 0.28 eV (22%) too high. In rev-vdW-DF2, 29 differences between them of over 0.2 eV (0.87 on average) were 58% off, and 86% had the right sign. So rev-vdW-DF2 missed our pass mark (0.2 eV and 25%, with differences under 50% off and 85% right in sign). RPBE met it. Trends between faces are barely tested. No measured case had a halogen, a precursor or a large ligand, or was on Mo or a silicide.", "That check is of clean faces. Among spectators only two values were checked, water's binding among O on Ru and CO's barrier to burning among O on Rh (with 0.44 of a layer, against the measured 0.5), and the mean absolute error was 0.18 eV (20% of the mean size) in rev-vdW-DF2, 0.33 (37%) in r²SCAN+rVV10, 0.18 (21%) in optB88-vdW and 0.27 (30%) in RPBE. These are too few for a pass.", "A lower arrangement may exist. A fragment that is no step's reactant has seldom had such a start.", "Of 161 random states and tops on covered faces, a search twice as long from another seed found one lower by over 0.1 eV for 29 (18%), by 1.12 eV at most, and only a higher one for 25. It found one for 1 of the 2 that had none.", "In 14 random cases with no spin in the narrower cells, VASP's r²SCAN+rVV10 gave the saddles' heights over their two ends within 0.008 eV of this program's on average (1.0% of their mean size), and 0.04 eV at worst."], "outcome": "The top is a saddle that was converged on DFT's forces, with a negative curvature along its mode. DFT relaxations from its two sides gave the structures before and after it. Those could stop at 0.05 eV/Å, so either may be a shelf and no true minimum.", "top_above_the_reactants_eV": {"covered": {"rev-vdW-DF2": 1.2, "r²SCAN+rVV10": 1.14, "optB88-vdW": 1.37, "RPBE": 1.47, "range": "0.33 eV, 25% of their mean size (0.23 eV without RPBE)"}, "clean": {"rev-vdW-DF2": 0.76, "r²SCAN+rVV10": 0.78, "optB88-vdW": 0.82, "RPBE": 0.92}}, "top_above_the_free_molecule_eV": {"covered": {"rev-vdW-DF2": 0.85, "r²SCAN+rVV10": 0.78, "optB88-vdW": 0.93, "RPBE": 1.81, "range": "1.03 eV, 94% of their mean size (0.15 eV without RPBE)", "signs": "agree"}, "clean": {"rev-vdW-DF2": -0.35, "r²SCAN+rVV10": -0.44, "optB88-vdW": -0.3, "RPBE": 0.26}}, "top_above_the_products_eV": {"covered": {"rev-vdW-DF2": 1.19, "r²SCAN+rVV10": 1.15, "optB88-vdW": 1.25, "RPBE": 1.21, "range": "0.10 eV, 8% of their mean size (0.10 eV without RPBE)"}, "clean": {"rev-vdW-DF2": 1.59, "r²SCAN+rVV10": 1.68, "optB88-vdW": 1.64, "RPBE": 1.57}}, "reaction_energy_eV": {"covered": {"rev-vdW-DF2": 0.0, "r²SCAN+rVV10": -0.02, "optB88-vdW": 0.12, "RPBE": 0.26, "range": "0.28 eV, of values near zero (0.14 eV without RPBE)", "signs": "too near zero to tell"}, "clean": {"rev-vdW-DF2": -0.83, "r²SCAN+rVV10": -0.9, "optB88-vdW": -0.82, "RPBE": -0.65}}, "rise_of_the_top_from_the_clean_face_eV": {"rev-vdW-DF2": 1.2, "r²SCAN+rVV10": 1.22, "optB88-vdW": 1.23, "RPBE": 1.55, "range": "0.35 eV, 27% of their mean size (0.03 eV without RPBE)", "signs": "agree"}, "rates": {"about": "By transition-state theory, at kT/h over the highest in free energy of the top and the two sides, with no tunnelling, diffusion or count of equivalent paths. Where two fragments meet, a constant is per site, and is to be multiplied by both coverages. The adsorbate's atoms vibrate harmonically on a rigid slab, with imaginary modes and those under 50 cm⁻¹ raised to that, which understates the entropy of what is loosely bound. They leave out the layer's own vibrations and the entropy of its arrangements.", "°C": [200, 300, 400], "forward": {"rev-vdW-DF2_zero_point_change_to_the_top_eV": -0.17, "rev-vdW-DF2_prefactor_over_the_top_at_300_°C_per_s": "2.1e+12", "log10_rate_constant_per_s": {"rev-vdW-DF2": [1.4, 3.3, 4.7], "r²SCAN+rVV10": [2.0, 3.8, 5.1], "optB88-vdW": [-0.5, 1.8, 3.4], "RPBE": [-1.6, 0.9, 2.6], "range": [3.6, 2.9, 2.5], "range_without_RPBE": [2.5, 2.0, 1.7]}}, "backward": {"rev-vdW-DF2_zero_point_change_to_the_top_eV": -0.05, "rev-vdW-DF2_prefactor_over_the_top_at_300_°C_per_s": "1.6e+13", "log10_rate_constant_per_s": {"rev-vdW-DF2": [1.0, 3.2, 4.7], "r²SCAN+rVV10": [1.4, 3.6, 5.0], "optB88-vdW": [0.4, 2.7, 4.3], "RPBE": [0.8, 3.0, 4.6], "range": [1.0, 0.9, 0.7], "range_without_RPBE": [1.0, 0.9, 0.7]}}, "from_the_gas": {"about": "Of an ideal gas that is trapped at every collision, and then either leaves or takes this step, on 15 sites a nm². It assumes a free way to where the path begins, which may be a ready hole in the layer, so the real chance may be orders of magnitude lower.", "collisions_per_site_and_s_at_10_Pa": [20000.0, 18000.0, 16000.0], "log10_chance_per_collision_if_the_way_in_is_free": {"rev-vdW-DF2": [-12.1, -10.6, -9.5], "r²SCAN+rVV10": [-11.4, -10.0, -9.0], "optB88-vdW": [-13.0, -11.3, -10.1], "RPBE": [-22.3, -19.0, -16.7], "range": [10.9, 9.0, 7.7], "range_without_RPBE": [1.6, 1.3, 1.1]}}}, "in_rev-vdW-DF2": {"apart": {"NH3*": "N to 1 Mo", "H*": "H to 3 Mo", "NH2*": "N to 2 Mo"}, "along_the_path": {"before": {"eV_against_the_top_on_the_structures_mesh": -0.68, "parting_N1–H4_Å": 1.03, "bonded": "N to 1 Mo"}, "top": {"eV_against_the_top_on_the_structures_mesh": 0.0, "parting_N1–H4_Å": 1.33, "bonded": "N to 2 Mo; H to 1 Mo"}, "after": {"eV_against_the_top_on_the_structures_mesh": -1.17, "parting_N1–H4_Å": 2.3, "bonded": "N to 2 Mo; H to 3 Mo"}}, "at_the_top": {"bonds_to_the_slab_Å": {"N1–Mo(s)": [2.24, 2.33], "H4–Mo(s)": [1.92]}, "own_bonds_Å": {"N1–H2": 1.03, "N1–H3": 1.03, "N1–H4": 1.33}, "bader_charge_e": -0.27, "bader_charges_e": {"N1": -1.09, "H2": 0.38, "H3": 0.39, "H4": 0.07}, "work_function_eV": {"the_layer_alone": 4.63, "with_it": 4.39}, "wavenumbers_cm-1": "1265i 244 340 420 540 649 839 1086 1449 1572 3272 3350", "to_the_nearest_spectators_Å": ["H2–Cl(l) 2.47", "H3–Cl(l) 2.53", "H4–Cl(l) 2.81"], "structure_Å": "N1 0.00 0.00 1.61; H2 -0.25 -0.73 2.29; H3 0.40 0.78 2.15; H4 -0.99 0.78 1.17; Mo(s) -1.21 -0.38 -0.33; Mo(s) 1.38 -0.52 -0.07; Cl(l) -2.30 -1.83 1.47; Cl(l) 1.44 3.05 1.71; Cl(l) -3.70 1.16 1.76"}}, "notes": ["In RPBE the reactant lies above the free molecule at this structure, so barriers and rates from that state mean little there."], "run_times": ["a search for a fragment's layers with the learned potential PET-MAD (80 atoms): 1,005 s on 16 vCPUs (AMD EPYC).", "anneals by molecular dynamics, and relaxations with a learned potential, and not DFT (74 atoms): 76 s on one shared H100.", "relaxations with a learned potential, and not DFT (74 atoms): 2 s on one shared H100.", "rev-vdW-DF2 relaxation of a slab in our DFT code, 5 runs (74 atoms): 46 to 108 s each on 16 vCPUs (AMD EPYC, Intel Xeon).", "rev-vdW-DF2 single point on a slab in our DFT code, with a search for lower electronic states, 3 runs (74 to 78 atoms): 24 to 351 s each on 16 vCPUs (AMD EPYC).", "a search for a fragment's poses with the learned potential PET-MAD (68 atoms): 48 s on 16 vCPUs (AMD EPYC).", "a search for a step's saddles with the learned potential PET-MAD, 2 runs (68 to 78 atoms): 505 to 860 s each on 16 vCPUs (AMD EPYC).", "a search for a fragment's poses among spectators with the learned potential PET-MAD (78 atoms): 232 s on 16 vCPUs (AMD EPYC).", "rev-vdW-DF2 search for a saddle and its ends in our DFT code, with the learned potential PET-MAD choosing the steps (78 atoms): 661 s on 16 vCPUs (AMD EPYC).", "r²SCAN+rVV10 single point on a slab in our DFT code, with a search for lower electronic states, 2 runs (74 to 78 atoms): 142 to 176 s each on 16 vCPUs (AMD EPYC).", "optB88-vdW single point on a slab in our DFT code, with a search for lower electronic states, 2 runs (74 to 78 atoms): 40 to 48 s each on 16 vCPUs (AMD EPYC).", "RPBE single point on a slab in our DFT code, with a search for lower electronic states, 2 runs (74 to 78 atoms): 28 to 50 s each on 16 vCPUs (AMD EPYC).", "rev-vdW-DF2 force constants of an adsorbate by finite differences in our DFT code (78 atoms): 302 s on 16 vCPUs (AMD EPYC)."]}